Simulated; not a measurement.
{"formula": "Cu3Mo2O9", "space_group": "Pnma", "property": "magnetic ground state among collinear orders", "method": {"name": "r²SCAN+U (U = 3 eV on Cu and 2.7 eV on Mo)", "program": "dft", "known_error": "It can choose the wrong order, or give one to a crystal that really has none, and on three antiferromagnets of divalent Cu in our tests, r²SCAN with a U made the strongest coupling 1.3 to 1.9 times the measured one. Its competing phases and elements may have used one too. Put on one zero, their energies agreed within 0.13 meV per atom in nine of ten, but about one magnetic run in fifty ended in another state."}, "notes": ["The moments are spins alone, and a site's is that within a sphere whose radius is about 0.4 of its atom's shortest bond.", "A label such as Cu1 counts that element's sites, in the structure's order.", "In our tests on ten oxides and oxychlorides of divalent Cu, the gap in r²SCAN with a U missed measured ones by 0.4 eV on average, and was from 1.0 too narrow to 0.4 too wide."], "caution": "Some of these results are doubtful; see the notes after them.", "values": {"magnetic_order": "antiferromagnetic", "kind_of_order_is_decided_in_this_method": true, "net_moment_μB_per_formula_unit": 0.0, "site_moments_μB": {"Cu1": [0.69, -0.69], "Cu2": [0.72, -0.72], "Cu3": [0.73, -0.73], "O2": [0.18, -0.18], "O3": [0.04, -0.04], "O6": [0.07, -0.07, 0.02, -0.02], "O7": [0.04, -0.04]}, "list_of_orders": [{"order": "the ground state's order (spins opposed in half of the Cu1–Cu2 pairs at 2.90 Å, none of the Cu2–Cu3 pairs at 3.16 Å, all of the Cu1–Cu1 pairs at 3.43 Å, all of the Cu3–Cu3 pairs at 5.02 Å and all of the Cu2–Cu2 pairs at 5.10 Å)", "energy_meV_per_magnetic_atom": -9.5}, {"order": "spins opposed in half of the Cu1–Cu2 pairs at 2.90 Å, none of the Cu2–Cu3 pairs at 3.16 Å, all of the Cu1–Cu1 pairs at 3.43 Å, all of the Cu3–Cu3 pairs at 5.02 Å and none of the Cu2–Cu2 pairs at 5.10 Å", "energy_meV_per_magnetic_atom": -9.3}, {"order": "spins opposed in half of the Cu1–Cu2 pairs at 2.90 Å, all of the Cu2–Cu3 pairs at 3.16 Å, all of the Cu1–Cu1 pairs at 3.43 Å, all of the Cu3–Cu3 pairs at 5.02 Å and none of the Cu2–Cu2 pairs at 5.10 Å", "energy_meV_per_magnetic_atom": -9.2}, {"order": "parallel spins", "energy_meV_per_magnetic_atom": 0}, {"order": "spins opposed in all of the Cu1–Cu2 pairs at 2.90 Å, all of the Cu2–Cu3 pairs at 3.16 Å, none of the Cu1–Cu1 pairs at 3.43 Å, none of the Cu3–Cu3 pairs at 5.02 Å and all of the Cu2–Cu2 pairs at 5.10 Å", "energy_meV_per_magnetic_atom": 5.1}]}, "structure": {"cell": {"a": 7.74, "b": 6.869, "c": 14.609}, "sites": [["Cu", "4a", 0, 0, 0], ["Cu", "4c", 0.1582, 0.25, 0.1366], ["Cu", "4c", 0.2992, 0.25, 0.9342], ["Mo", "4c", 0.1434, 0.25, 0.3834], ["Mo", "4c", 0.2457, 0.25, 0.6616], ["O", "4c", 0.0406, 0.25, 0.6078], ["O", "4c", 0.0911, 0.25, 0.0095], ["O", "4c", 0.1857, 0.25, 0.2653], ["O", "4c", 0.2158, 0.25, 0.778], ["O", "4c", 0.4226, 0.25, 0.0972], ["O", "8d", 0.1315, 0.5384, 0.1278], ["O", "8d", 0.2365, 0.037, 0.4334]], "relaxed_in": "r²SCAN+U (U = 3 eV on Cu and 2.7 eV on Mo)", "starting_structure": "a measured one from the Crystallography Open Database"}, "measured": ["The measured magnetic order is antiferromagnetic, with the spins in chains nearly disordered, at 1.6 K, by neutron diffraction, on a powder (Hase et al., arXiv:1506.08513, 2015).", "The measured ordered moment of its Cu atoms is 0.74 μB, the largest of the copper sites' moments, at 1.6 K, by neutron diffraction, on a powder (Hase et al., arXiv:1506.08513, 2015).", "A real order can be non-collinear, or repeat over a longer distance than any of the few arrangements that are calculated.", "An ordered moment that is measured by neutrons includes the orbital part, and in an antiferromagnet is lowered by zero-point fluctuations of the spins, while a calculated one is the spin within a sphere."], "ground_state": {"method": "r²SCAN+U", "program": "dft", "energy_above_hull_meV_per_atom": 9}, "notes_on_the_results": {"notes": ["By their coarse meshes of k-points, the list's energies can be several meV off.", "Spins are opposed in half of the Cu1–Cu2 pairs at 2.90 Å and in half of the Cu1–Cu3 pairs at 3.04 Å.", "This is the lowest state found from 65 collinear starts. The list's distances and energies, per Cu, are from rougher runs with fewer k-points, on the structure relaxed from parallel spins. With the two compared states relaxed and with the full k-points, this state lies 10.1 meV per Cu below parallel spins. The list leaves out further states, from −8.9 up.", "The electrons with a U may settle in several states, and this is the lowest that a search found in this cell."]}}